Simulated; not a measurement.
{"formula": "RaTa6O16", "space_group": "Amm2", "property": "spin–orbit splittings at the band edges", "method": {"name": "r²SCAN with spin–orbit coupling", "program": "dft", "known_error": "In our tests on 11 semiconductors with no atom heavier than tellurium, r²SCAN's split-off energies were typically 5% under the measured ones (in Carrier and Wei, arXiv:cond-mat/0403409), while its gaps are usually too narrow, and its spin splittings have had only one test against measurement (Sakano et al., arXiv:1205.3005)."}, "notes": ["The bands, and so the gap, were made self-consistent with spin–orbit coupling, with no atom moved.", "Coordinates of k are in the reciprocal axes of the conventional cell.", "The remaining notes are on the crystal's structure and ground state.", "Nearly all the compounds of Ra from which the hull is built are copies of like elements' compounds, so a missing competing phase is likelier than usual.", "The gap in r²SCAN is typically 20 to 30% too narrow, by our tests."], "structure": {"cell": {"a": 3.886, "b": 10.285, "c": 15.258}, "sites": [["Ra", "2a", 0, 0, 0.0023], ["Ta", "2b", 0.5, 0, 0.1996], ["Ta", "2b", 0.5, 0, 0.4117], ["Ta", "4e", 0.5, 0.1856, 0.5867], ["Ta", "4e", 0.5, 0.1862, 0.8335], ["O", "2a", 0, 0, 0.1923], ["O", "2a", 0, 0, 0.4081], ["O", "2b", 0.5, 0, 0.5458], ["O", "2b", 0.5, 0, 0.8755], ["O", "4d", 0, 0.1788, 0.8516], ["O", "4d", 0, 0.1915, 0.5835], ["O", "4e", 0.5, 0.1218, 0.2996], ["O", "4e", 0.5, 0.1274, 0.1023], ["O", "4e", 0.5, 0.151, 0.7129], ["O", "4e", 0.5, 0.2005, 0.4513]], "relaxed_in": "r²SCAN", "starting_structure": "a guess, made by putting other elements into another crystal's structure, with its cell estimated from like compounds, by learned potentials and a fit to DFT's volumes"}, "values": {"r²SCAN_gap_without_the_coupling_eV": 2.69, "r²SCAN_gap_with_the_coupling_eV": 2.67, "valence_top_at": "near k = (0.5, 0.08, 1)", "conduction_bottom_at": "near k = (0, 0.5, 0.5)", "valence_spin_splitting_meV": 2, "valence_spin_splitting_coefficient_α_eV_Å": "under 0.05", "conduction_spin_splitting_meV": 1, "conduction_spin_splitting_coefficient_α_eV_Å": 0.12}, "ground_state": {"method": "r²SCAN", "program": "dft", "energy_above_hull_meV_per_atom": 14, "magnetic_order": "none"}, "notes_on_the_results": {"notes": ["Without the coupling, neither edge is a threefold level that lies clear of the other bands, so no split-off energy is given.", "Spins at the valence edge: the band's two branches lie 1.9 meV apart. The edge lies 0.051 Å⁻¹ from the zone-boundary point k = (0.5, 0, 1), where time reversal makes them meet, and under 1 meV higher than the band there. Near that point they have no splitting that is linear in k, or one with a coefficient under 0.05 eV Å. The fit gives about 0.019, which is too small to be resolved here.", "Spins at the conduction edge: the band's two branches lie 1.0 meV apart. The edge lies 0.004 Å⁻¹ from the zone-boundary point k = (0, 0.5, 0.5), where time reversal makes them meet, and under 1 meV lower than the band there. Near that point they part by 2αk, with a linear coefficient α of 0.12 eV Å along [1 0 0] and next to nothing across it. The spins keep mostly to one axis, roughly along [0 2 −1]. Their component along it makes up 96% of their squared length, with each direction of k weighted by its splitting squared. The points that are equivalent to it, or nearly, have other axes, and over them all the share is 68%. Rashba's pattern makes up 36% of the spins' squared length, with the same weights."]}, "run_times": {"this_property": ["r²SCAN+SOC single point with band energies (23 atoms, 40 k-points, with a search for the band edges over many further k-points): 20 min on 16 vCPUs (Intel Xeon)."]}}